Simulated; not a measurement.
{"formula": "LiAlBr4", "space_group": "P-42c", "property": "electric field gradients and quadrupole couplings", "method": {"name": "r²SCAN+rVV10", "program": "dft", "known_error": "In our tests on 74 crystals, 83 quadrupole couplings of various elements lay typically 10% from the measured ones, and within 25% four times in five, though small ones can be far off."}, "notes": ["The gradients are for atoms at rest. Vzz is the tensor's principal value of largest size. A coupling is the size of eQVzz/h, for the isotope's tabulated quadrupole moment Q (Stone, IAEA, INDC(NDS)-0833, 2021).", "The remaining notes are on the crystal's structure and ground state.", "The gap of a halide in r²SCAN+rVV10 is typically 25 to 35% too narrow, by our tests."], "values": {"sites": {"Li": {"Vzz_1e21_V_per_m2": -0.009, "asymmetry": 0.0, "isotope": "7Li", "quadrupole_coupling_size_MHz": 0.0084, "highest_NQR_line_MHz": 0.0042}, "Al": {"Vzz_1e21_V_per_m2": -0.12, "asymmetry": 0.54, "isotope": "27Al", "quadrupole_coupling_size_MHz": 0.426, "highest_NQR_line_MHz": 0.122}, "Br": {"Vzz_1e21_V_per_m2": 27.2, "asymmetry": 0.32, "Vzz_axis": "towards a neighbouring Al", "isotope": "79Br", "quadrupole_coupling_size_MHz": 203, "highest_NQR_line_MHz": 103}}}, "structure": {"cell": {"a": 5.775, "c": 10.724}, "sites": [["Li", "2e", 0, 0, 0], ["Al", "2b", 0.5, 0, 0.25], ["Br", "8n", 0.2413, 0.2736, 0.6282]], "relaxed_in": "r²SCAN+rVV10", "starting_structure": "a calculated one, made by putting other elements into a structure from the Materials Project or the Crystallography Open Database and relaxing it with the learned potential PET-OMat"}, "ground_state": {"method": "r²SCAN+rVV10", "program": "dft", "energy_above_hull_meV_per_atom": 7, "magnetic_order": "none"}, "notes_on_the_results": {"notes": ["By Löwdin's projections, Br's p orbital along the axis of Vzz holds 1.64 electrons, and the two across it 1.90 each on average. These counts move charge from anions to cations, so they compare only between sites with like neighbours, and to about 0.03 electron. In our tests such counts followed large changes of a gradient, but not always those of about 10%.", "The remaining notes are on the crystal's structure and ground state.", "The crystal lies 7 meV per atom above another structure of this formula, one built by analogy with a form of LiGaBr₄, in space group P2_1/c."]}, "run_times": {"this_property": ["r²SCAN+rVV10 single point with electric field gradients (12 atoms, 128 k-points): 12 s on 4 vCPUs (Intel Xeon).", "r²SCAN+rVV10 single point (12 atoms, 128 k-points): 14 s on 4 vCPUs (Intel Xeon).", "Together these used 1.7 vCPU-minutes."]}}